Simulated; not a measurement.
{"formula": "MgMnGe", "space_group": "P4/nmm", "property": "relaxed structure and formation energy", "method": {"name": "r²SCAN", "program": "dft", "known_error": "On magnetic metals in our tests, it missed measured formation enthalpies by 0.08 eV per atom and volumes by 2% on average."}, "notes": ["A learned potential took the relaxation's first steps, and DFT finished it. No distortion of lower symmetry was looked for, except any that an order of spins or orbitals brings, so the crystal may be unstable against one.", "The hull is built from a list of measured and predicted phases of these elements, in the same method. Most of those were relaxed by a learned potential and then loosely by DFT, which in a few left the potential's cell as it was.", "In our tests the cohesive energies of 22 transition metals missed by 0.4 eV per atom on average, and a compound carries its elements' errors in proportion.", "The states at the Fermi level are averaged over about 0.1 eV.", "The formation energy is relative to hcp Mg, antiferromagnetic δ-Mn (lower in r²SCAN than its usual form) and diamond Ge.", "r²SCAN can give a metal moments that are too large, or that the real one lacks, and can choose the wrong order.", "r²SCAN's large moments on Mn made several metals' volumes over 5% too large in our tests."], "structure": {"origin_choice": 2, "cell": {"a": 4.012, "c": 6.538}, "sites": [["Mg", "2c", 0.25, 0.25, 0.3377], ["Mn", "2a", 0.75, 0.25, 0], ["Ge", "2c", 0.25, 0.25, 0.7557]], "relaxed_in": "r²SCAN", "before_relaxation": {"source": "a measured one from the Crystallography Open Database", "space_group": "P4/nmm", "origin_choice": 2, "cell": {"a": 3.97, "c": 6.552}, "sites": [["Mg", "2c", 0.25, 0.25, 0.3377], ["Mn", "2a", 0.75, 0.25, 0], ["Ge", "2c", 0.25, 0.25, 0.7517]]}}, "values": {"formation_energy_eV_per_atom": -0.302, "energy_above_hull_meV_per_atom": 0, "cohesive_energy_eV_per_atom": 3.24, "band_gap_eV": 0.0, "states_at_fermi_level_per_eV_per_atom": 0.29, "unenhanced_sommerfeld_coefficient_mJ_per_K2_per_mol_of_atoms": 0.67, "density_g_per_cm3": 4.79, "volume_Å3_per_atom": 17.54, "magnetic_order": "antiferromagnetic", "kind_of_order_is_decided_in_this_method": true, "net_moment_μB_per_formula_unit": 0.0, "dimensions_of_bonding": 3, "is_polar": false, "nearest_neighbours_Å": {"Mn–Ge": 2.56, "Mg–Ge": 2.73}, "neighbours": {"Mg": "5 Ge (1 at 2.73 and 4 at 2.90 Å) and 4 Mn at 2.98 Å", "Mn": "4 Ge at 2.56 Å, 4 Mn at 2.84 Å and 4 Mg at 2.98 Å", "Ge": "4 Mn at 2.56 Å and 5 Mg (1 at 2.73 and 4 at 2.90 Å)"}, "shortest_distances_of_other_pairs_Å": {"Mg–Mg": 3.54}, "lowest_mixture_of_other_formulas": [{"formula": "Mg2Ge", "space_group": "Fm-3m", "share_of_atoms": 0.5, "formation_energy_eV_per_atom": -0.351, "structure_is_from": "the Materials Project"}, {"formula": "Mn5Ge3", "space_group": "P6_3/mcm", "share_of_atoms": 0.267, "formation_energy_eV_per_atom": -0.193, "structure_is_from": "the Materials Project"}, {"formula": "Mn5Ge2", "space_group": "Ibam", "share_of_atoms": 0.233, "formation_energy_eV_per_atom": -0.169, "structure_is_from": "the Materials Project"}], "energy_above_that_mixture_meV_per_atom": -36}, "measured": ["Measured at an unlisted temperature: a = 3.970 Å and c = 6.552 Å (Dascoulidou et al., Zeitschrift für anorganische und allgemeine Chemie 624, 119, 1998; COD 1539680). The relaxed volume is 1.9% larger. In the measured cell, the relaxed fractional coordinates put every atom within 0.03 Å of its measured place.", "The measured magnetic order is antiferromagnetic, at 2 K, by neutron diffraction (Welter et al., Solid State Communications, 1998).", "The measured ordered moment of its Mn atoms is 3.3 ± 0.1 μB, if the moments lie in the basal plane, at 2 K, by neutron diffraction (quoted by Klosek et al., arXiv:cond-mat/0411436, 2004).", "The measured direction of the moments is in the basal plane, at 2 K, by neutron diffraction (Welter et al., Solid State Communications, 1998).", "A real order can be non-collinear, or repeat over a longer distance than any of the few arrangements that are calculated.", "An ordered moment that is measured by neutrons includes the orbital part, and in an antiferromagnet is lowered by zero-point fluctuations of the spins, while a calculated one is the spin within a sphere.", "Measured: volume 17.14 Å³/atom (diffraction).", "Measured: volume 17.21 Å³/atom (diffraction)."], "notes_on_the_results": {"notes": ["Another structure of this formula, one built by analogy with a form of MgNiGe, in space group Pnma, lies 37 meV per atom above the crystal.", "The relaxed crystal is itself among the listed phases, one from the Materials Project, and the Materials Project or the COD lists a sample in its space group.", "It has no gap, as the valence and conduction bands overlap, by at least 0.57 eV."]}, "run_times": {"relaxation_and_ground_state": ["r²SCAN single point, 10 runs (spin-polarised): from 12 s (6 atoms, 392 k-points, light settings) to 56 s (6 atoms, 810 k-points) on 4 vCPUs, summing to 4.5 min.", "r²SCAN single point, 4 runs (12 atoms, spin-polarised, light settings): from 4 s (200 k-points) to 26 s (250 k-points) on 16 vCPUs, summing to 56 s.", "r²SCAN relaxation, 2 runs (6 atoms, spin-polarised): 46 s (384 k-points, 9 steps) and 51 s (810 k-points, 4 steps) on 16 vCPUs (Intel Xeon).", "r²SCAN single point with band energies, 2 runs (6 atoms, 810 k-points, spin-polarised): 26 s (bands at 613 k-points) and 33 s (bands at 193 k-points) on 16 vCPUs.", "r²SCAN single point with band energies (6 atoms, 810 k-points, bands at 13 k-points, spin-polarised): 70 s on 4 vCPUs (Intel Xeon).", "Together these used 79 vCPU-minutes."]}}